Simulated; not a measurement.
{"formula": "Cs2MgH4", "space_group": "I4/mmm", "property": "Seebeck coefficient against doping and temperature", "of": {"carriers": "holes"}, "method": {"name": "Boltzmann equation at a constant relaxation time, on HSE06's bands with spin–orbit coupling, as our own script fitted them to its levels and r²SCAN's", "program": "The DFT code and BoltzTraP2 26.3.1", "known_error": "In our only tests with gaps over 1 eV in r²SCAN, on three oxides and TiCoSb, whose gaps reach 2.2 eV, it fell short of all 14 measured coefficients, typically by a third."}, "notes": ["BoltzTraP2 interpolated the bands from 276 k-points that symmetry leaves distinct, and misses further points near the edges by about 1 meV.", "Each mass is that of one parabolic band with as many holes and the same conductivity or Seebeck coefficient.", "The values without an axis are for grains of all orientations side by side.", "While one sign of carrier conducts, the coefficient depends on how the relaxation time changes with energy, and not on its length. The second set of values has scattering in proportion to the density of states, which in doped crystals missed measurements by more, nearly always falling short, and sometimes had the wrong sign.", "Doping only moves the Fermi level in the static crystal's bands, which is crude at 10²¹ per cm³. Phonon drag and polarons are left out, and whether the crystal can be so doped or so heated isn't calculated.", "The remaining notes are on the crystal's structure and ground state.", "The measured crystal that matches it was made under high pressure, and may be only metastable at normal pressure.", "The gap in r²SCAN is typically 20 to 30% too narrow, by our tests."], "caution": "Some of these results are doubtful; see the notes after them.", "values": {"net_doping_per_cm3": [1e+18, 1e+19, 1e+20, 1e+21], "seebeck_coefficient_microvolt_per_K": {"300 K": [657, 459, 266, 102], "600 K": [740, 542, 344, 154], "900 K": [778, 579, 381, 185]}, "seebeck_coefficient_with_scattering_by_density_of_states_microvolt_per_K": {"300 K": [590, 393, 204, 78], "600 K": [698, 500, 305, 134], "900 K": [752, 554, 357, 170]}, "seebeck_coefficient_by_axis_microvolt_per_K": {"a": {"300 K": [657, 459, 266, 102], "600 K": [744, 546, 349, 160], "900 K": [786, 588, 390, 196]}, "c": {"300 K": [657, 459, 266, 100], "600 K": [733, 534, 337, 142], "900 K": [761, 562, 364, 163]}}, "conductivity_over_relaxation_time_1e18_per_ohm_m_s": {"300 K": [0.025, 0.25, 2.4, 22], "600 K": [0.022, 0.22, 2.1, 20], "900 K": [0.019, 0.19, 1.9, 18]}, "conductivity_over_relaxation_time_by_axis_1e18_per_ohm_m_s": {"a": {"300 K": [0.024, 0.24, 2.4, 21], "600 K": [0.021, 0.21, 2.1, 20], "900 K": [0.02, 0.2, 1.9, 19]}, "c": {"300 K": [0.026, 0.26, 2.6, 24], "600 K": [0.023, 0.23, 2.2, 20], "900 K": [0.019, 0.19, 1.9, 17]}}, "fermi_level_below_the_valence_band_top_eV": {"300 K": [-0.13, -0.07, -0.01, 0.09], "600 K": [-0.32, -0.2, -0.08, 0.07], "900 K": [-0.53, -0.35, -0.17, 0.03]}, "conductivity_mass_in_electron_masses": {"300 K": [1.1, 1.1, 1.2, 1.3], "600 K": [1.3, 1.3, 1.3, 1.4], "900 K": [1.4, 1.4, 1.5, 1.5]}, "seebeck_mass_in_electron_masses": {"300 K": [3.5, 3.6, 3.6, 3.7], "600 K": [3.4, 3.4, 3.4, 3.2], "900 K": [3.0, 3.0, 3.0, 2.8]}, "highest_power_factor_over_relaxation_time_1e10_W_per_m_K2_s": {"300 K": 25, "600 K": 48, "900 K": 63}, "doping_at_that_power_factor_per_cm3": {"300 K": 5e+20, "600 K": 8e+20, "900 K": 1e+21}, "seebeck_coefficient_at_that_power_factor_microvolt_per_K": {"300 K": 142, "600 K": 172, "900 K": 185}, "gap_of_these_bands_eV": 3.99}, "structure": {"cell": {"a": 4.291, "c": 14.844}, "sites": [["Cs", "4e", 0, 0, 0.3535], ["Mg", "2a", 0, 0, 0], ["H", "4c", 0, 0.5, 0], ["H", "4e", 0, 0, 0.1305]], "relaxed_in": "r²SCAN", "starting_structure": "a measured one, of the deuterated compound, from the Crystallography Open Database"}, "ground_state": {"method": "r²SCAN", "program": "dft", "energy_above_hull_meV_per_atom": 6, "magnetic_order": "none"}, "notes_on_the_results": {"notes": ["The bands are r²SCAN's, corrected by a fit to HSE06's own levels at 60 k-points. Near the edges the fit misses a point that is left out of it by about 1 meV, on average.", "The bands have a gap of 3.99 eV, against a gap of 3.53 eV in r²SCAN with spin–orbit coupling.", "Within 0.3 eV of their top, the valence bands have maxima at a point near k = (0.34, 0, 0.01) (4 valleys) and at Γ (one valley, 0.21 eV lower). Here k is in the reciprocal axes of the conventional cell. Valleys with a barrier of under 15 meV between them count as one.", "The highest power factor is sought among the dopings of 10¹⁷ to 10²¹ per cm³ that give the coefficient the carriers' own sign, and leave the Fermi level within 0.5 eV of the gap. At 900 K it is still rising at one of those limits."]}, "run_times": {"this_property": ["r²SCAN+SOC single point with band energies, 3 runs (7 atoms, 64 k-points): from 8 s (bands at 38 k-points) to 15 s (bands at 123 k-points) on 16 vCPUs (Intel Xeon), summing to 35 s.", "r²SCAN+SOC single point with band energies, 3 runs (7 atoms, 64 k-points): from 9 s (bands at 3 k-points) to 14 s (bands at 17 k-points) on 4 vCPUs (Intel Xeon), summing to 35 s.", "Gaussian-process model of a hybrid's correction to the bands, 3 runs: 2 s each on 4 vCPUs (AMD EPYC), summing to 6 s.", "HSE06+SOC single point with band energies, 2 runs (7 atoms, 75 k-points, light settings): 49 s (bands at 28 k-points) and 66 s (bands at 20 k-points) on 16 vCPUs (Intel Xeon).", "BoltzTraP2, band interpolation and Boltzmann transport (7 atoms, 5 bands, 276 irreducible k-points): 5 s on 4 vCPUs (AMD EPYC).", "BoltzTraP2, band interpolation and search for valleys (7 atoms, 5 bands, 276 irreducible k-points): 3 s on 4 vCPUs (AMD EPYC).", "Together these used 43 vCPU-minutes."]}}